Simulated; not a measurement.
{"formula": "Ba2AgIrO6", "space_group": "Fm-3m", "property": "magnetic ordering temperature, exchange couplings and magnons", "method": {"name": "r²SCAN linear response, with a classical Monte Carlo", "program": "The DFT code and UppASD 6.0.2"}, "notes": ["These values belong to the calculated collinear order, which may well not be the real one, and another order would have others.", "The spins are turned slightly, with all the electrons free to relax, and the energy is mapped on E = −Σ J e·e over pairs of unit vectors, so a positive J favours parallel spins.", "The Curie–Weiss temperature is much rougher than an ordering temperature, and can have the wrong sign where couplings compete.", "A coupling's neighbours are the number of such pairs that an atom of its first site has, on average.", "The values leave out spin–orbit coupling.", "The remaining notes are on the crystal's structure and ground state.", "Without a U, r²SCAN can turn an insulating oxide or halide with moments into a metal.", "The magnetic orders were compared without spin–orbit coupling, which is strong on Ir, and can change which is lowest.", "r²SCAN can give a metal moments that are too large, or that the real one lacks, and can choose the wrong order."], "caution": "Some of these results are doubtful; see the notes after them.", "structure": {"cell": {"a": 8.321}, "sites": [["Ag", "4a", 0, 0, 0], ["Ba", "8c", 0.25, 0.25, 0.25], ["Ir", "4b", 0.5, 0.5, 0.5], ["O", "24e", 0.2685, 0, 0]], "relaxed_in": "r²SCAN", "starting_structure": "a calculated one from the Alexandria database"}, "values": {"curie_temperature_K": 145, "mean_field_temperature_K": 288, "curie_weiss_temperature_K": 18, "model_keeps_the_order": true, "magnon_bandwidth_meV": null, "mean_spins_with_what_they_induce_μB": {"Ag": 0.85, "Ir": 2.7}, "chief_couplings": [{"pair": "Ag–Ir", "distance_Å": 4.16, "neighbours": 6, "J_meV": 7.7}, {"pair": "Ag–Ir", "distance_Å": 9.3, "neighbours": 24, "J_meV": -0.5}, {"pair": "Ag–Ag", "distance_Å": 5.88, "neighbours": 12, "J_meV": 0.5}, {"pair": "Ag–Ag", "distance_Å": 8.32, "neighbours": 6, "J_meV": 16.5}, {"pair": "Ag–Ag", "distance_Å": 11.77, "neighbours": 12, "J_meV": -3.1}, {"pair": "Ag–Ag", "distance_Å": 16.64, "neighbours": 6, "J_meV": -2.4}, {"pair": "Ir–Ir", "distance_Å": 5.88, "neighbours": 12, "J_meV": -2.0}]}, "ground_state": {"method": "r²SCAN", "program": "dft", "energy_above_hull_meV_per_atom": 40, "magnetic_order": "ferromagnetic", "kind_of_order_is_decided_in_this_method": false}, "notes_on_the_results": {"notes": ["An oxide or a halide without a gap is often a false metal, whose couplings can be far from the real crystal's.", "In this calculation it is a metal. The moment on O (0.27 μB) counts as induced, and not as a spin. Induced moments are by Hirshfeld's partitioning. Divalent silver is like divalent copper, for which KCuF₃ came out over four times too warm, and it has hardly been tested here.", "All of one atom's couplings add up to: Ag +97.4, Ir +12.9 meV. The model fades them out between 12 and 24 Å, and each sum is of the faded ones, though the chief couplings are given whole.", "Cooled in UppASD, the model ends in a spiral with a period of about 58 Å, 0.21 meV per spin below this order. That gain is only 0.8% of the cooled state's energy. In that state the Ag–Ag pairs at 8.32 Å that are parallel in this order have a mean cosine of +0.87, and the Ag–Ag pairs at 11.77 Å that are parallel in this order have a mean cosine of +0.75. That is so near to this order that it counts as the same. But the DFT code, with all the couplings that its k-mesh gives and none faded out, warned that the order is unstable. So it is doubtful that the order holds, though the model keeps it.", "Pairs with the small moments of Ag carry 91% of the couplings. Such moments change their size as they turn, which the model leaves out, so the temperatures are rough. Couplings that oppose this order cancel 49% of those that favour it. The Monte Carlo's figure is sensitive to errors in that share.", "Since this order isn't stable in the model, it has no magnons.", "The response is on a k-mesh of 729 points, with a smearing of 0.1 eV.", "A metal's distant couplings converge slowly. In our test on 142 metals of up to 16 atoms, by the force theorem, a k-mesh 1.5 times as fine, with the couplings faded out by 36 Å, changed the mean-field temperature by a median 1%. It changed those stiffnesses and magnon speeds that we would give as values by a median 3%, and one in ten by over 14%, and it reversed the order's stability against small turns in 9 of the metals.", "The remaining notes are on the crystal's structure and ground state.", "The magnetic order is undecided, since the lowest states are too close to rank with confidence."]}, "run_times": {"this_property": ["r²SCAN single point (10 atoms, 5×5×5 k-mesh, spin-polarised, light settings): 8 s on 4 vCPUs (AMD EPYC).", "r²SCAN single point with exchange couplings (10 atoms, 9×9×9 k-mesh, spin-polarised): 16 min on 4 vCPUs (Intel Xeon).", "UppASD, classical Heisenberg Monte Carlo temperature scan with the model's ground state (2 spins and 798 couplings per cell, supercells of some thousands of spins): 6.4 min on 2 vCPUs (AMD EPYC).", "Together these used 78 vCPU-minutes."]}}